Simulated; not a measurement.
{"formula": "CaMg11Pd", "space_group": "C2/m", "property": "Bader charges", "method": {"name": "r²SCAN, with Bader's analysis of the density", "program": "our DFT code", "known_error": "In our tests on over 100 crystals, our DFT code's and VASP's mean charges of an element differed by 0.01 e in the median, and by about 0.3 e at most, in perchlorates, where our DFT code's match a calculation with all the electrons."}, "notes": ["A Bader charge is not an oxidation state: in a salt it's usually smaller, and in an alloy it also counts how the atoms share the space.", "Our own script averages the atoms' charges, and gives any maximum of the density on a bond between two like atoms of a non-metal or metalloid to those atoms.", "Electrons between the atoms, as in an electride, count as an atom's unless the density has a maximum there."], "caution": "Some of these results are doubtful; see the notes after them.", "structure": {"cell": {"a": 5.725, "b": 14.419, "c": 7.665, "beta": 110.66}, "sites": [["Ca", "2a", 0, 0, 0], ["Mg", "2c", 0, 0, 0.5], ["Mg", "4e", 0.25, 0.25, 0], ["Mg", "8j", 0.0962, 0.396, 0.2229], ["Mg", "8j", 0.1889, 0.1696, 0.3611], ["Pd", "2d", 0, 0.5, 0.5]], "relaxed_in": "r²SCAN", "starting_structure": "a calculated one from the Alexandria database"}, "values": {"mean_charges_e": {"Ca": 1.33, "Mg": null, "Pd": -5.94}, "mean_basin_volumes_Å3": {"Ca": 17.2, "Mg": 15.4, "Pd": 72.7}, "electrons_outside_the_atoms_per_formula_unit": null}, "ground_state": {"method": "r²SCAN", "program": "our DFT code", "energy_above_hull_meV_per_atom": 25, "magnetic_order": "none"}, "notes_on_the_results": {"notes": ["The density has maxima away from the nuclei, whose 3.70 electrons per formula unit belong to no atom.", "Some are so faint that a small change of the density could remove them. Mg has +0.76 e with them and about +0.42 without, so its charge is not settled.", "The basins leave out 13% of the cell, where the density is under 0.001 electrons per bohr³ or belongs to no atom."]}, "run_times": {"this_property": ["Our DFT code, r²SCAN single point with Bader charges (13 atoms, 375 k-points): 36 s on 16 vCPUs (AMD EPYC)."]}}